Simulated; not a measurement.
{"formula": "C13H13FN2OS", "space_group": "P-1", "property": "band gap under pressure", "method": {"name": "r²SCAN+rVV10, from cells of slightly less and more volume with the shape and atoms relaxed, at 0 K", "program": "dft", "known_error": "In our tests of r²SCAN on nine mostly stiff crystals without moments, the gap's dE/d ln V was on average 1.0 eV from the measured one and its dE/dP 7 meV per GPa, though a soft crystal's error per GPa can be many times that."}, "notes": ["Its molecules, chains or layers are only weakly bound to one another, so the modulus, and any slope per GPa, is rough.", "The remaining notes are on the crystal's structure and ground state.", "In a crystal of molecules, the gap in r²SCAN+rVV10 was typically 35 to 45% narrower than by G₀W₀ in our tests."], "structure": {"cell": {"a": 7.091, "b": 7.985, "c": 12.294, "alpha": 104.19, "beta": 92.52, "gamma": 107.24}, "sites": [["C", "2i", -0.0152, 0.206, 0.0585], ["C", "2i", 0.013, 0.0661, 0.6692], ["C", "2i", 0.0394, 0.8406, 0.8402], ["C", "2i", 0.0277, 0.6117, 0.2754], ["C", "2i", 0.0982, 0.1335, 0.347], ["C", "2i", 0.1082, 0.8155, 0.3014], ["C", "2i", 0.1252, 0.1801, 0.2346], ["C", "2i", 0.1766, 0.2721, 0.0336], ["C", "2i", 0.2017, 0.8045, 0.5832], ["C", "2i", 0.213, 0.1177, 0.6629], ["C", "2i", 0.3157, 0.2457, 0.2057], ["C", "2i", 0.3552, 0.3063, 0.69], ["C", "2i", 0.3431, 0.2919, 0.1042], ["H", "2i", 0.0639, 0.4352, 0.6622], ["H", "2i", 0.0644, 0.4439, 0.8067], ["H", "2i", 0.0739, 0.3799, 0.4515], ["H", "2i", 0.1408, 0.8112, 1.0014], ["H", "2i", 0.1524, 0.5585, 0.2709], ["H", "2i", 0.189, 0.894, 0.8198], ["H", "2i", 0.2461, 0.1667, 0.3925], ["H", "2i", 0.3374, 0.3721, 0.6237], ["H", "2i", 0.3323, 0.39, 0.769], ["H", "2i", 0.4544, 1.0241, 0.6361], ["H", "2i", 0.4434, 0.2611, 0.2638], ["H", "2i", 0.5073, 0.3024, 0.6964], ["H", "2i", 0.4898, 0.3431, 0.0799], ["O", "2i", 0.2871, 0.8867, 0.2955], ["N", "2i", 0.0057, 0.7547, 0.5832], ["N", "2i", 0.3027, 0.9854, 0.6291], ["S", "2i", 0.326, 0.6602, 0.528], ["F", "2i", 0.2026, 0.3175, 0.9349]], "relaxed_in": "r²SCAN+rVV10", "starting_structure": "a measured one from the Crystallography Open Database"}, "values": {"gap_slope_with_pressure_meV_per_GPa": -155, "gap_slope_with_log_volume_eV": 1.56, "least_direct_gap_slope_with_log_volume_eV": 1.28, "hydrostatic_bulk_modulus_GPa": 10.1}, "ground_state": {"method": "r²SCAN+rVV10", "program": "dft", "energy_above_hull_meV_per_atom": 215, "band_gap_eV": 2.78, "magnetic_order": "none"}, "notes_on_the_results": {"notes": ["With 2% less and more volume (steps of 0.02 in ln V), and the shape and atoms relaxed, the pressure changes by +0.22 and −0.19 GPa, which is a bulk modulus of 10.1 GPa. Each 1% of volume changes a by 0.29%, b by 0.24% and c by 0.39%, and the angles too.", "The r²SCAN+rVV10 gap changes by −32 meV when squeezed and by +30 meV when stretched, so dE/d ln V is 1.56 eV and dE/dP is −154.7 meV per GPa.", "The least direct gap changes by −26 meV when squeezed and by +25 meV when stretched, so its dE/d ln V is 1.28 eV and its dE/dP is −126.8 meV per GPa."]}, "run_times": {"this_property": ["r²SCAN+rVV10 relaxation in a fixed cell, 11 runs (62 atoms, 80 k-points): from 49 s (1 step) to 5.3 min (11 steps) on 16 vCPUs (Intel Xeon), summing to 31 min.", "r²SCAN+rVV10 single point with band energies, 3 runs (62 atoms, 18 k-points): from 21 s (bands at 41 k-points) to 27 s (bands at 65 k-points) on 16 vCPUs (Intel Xeon), summing to 73 s.", "Together these used 8.6 vCPU-hours."]}}